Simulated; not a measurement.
{"formula": "Te", "space_group": "P3_121", "property": "band gap under pressure", "method": {"name": "r²SCAN+rVV10, from cells of slightly less and more volume with the shape and atoms relaxed, at 0 K", "program": "dft", "known_error": "In our tests of r²SCAN on nine mostly stiff crystals without moments, the gap's dE/d ln V was on average 1.0 eV from the measured one and its dE/dP 7 meV per GPa, though a soft crystal's error per GPa can be many times that."}, "notes": ["Its molecules, chains or layers are only weakly bound to one another, so the modulus, and any slope per GPa, is rough.", "The remaining notes are on the crystal's structure and ground state.", "The ground state's two gaps alone don't show whether spin–orbit coupling has inverted the bands.", "With spin–orbit coupling a gap in r²SCAN+rVV10 is usually too narrow, unless the bands are inverted, so it needn't be nearer the real one than the gap without."], "caution": "Some of these results are doubtful; see the notes after them.", "structure": {"cell": {"a": 4.466, "c": 5.949}, "sites": [["Te", "3a", 0.2649, 0, "1/3"]], "relaxed_in": "r²SCAN+rVV10", "starting_structure": "a measured one from the Crystallography Open Database"}, "values": {"gap_slope_with_pressure_meV_per_GPa": -153, "gap_slope_with_log_volume_eV": 3.12, "least_direct_gap_slope_with_log_volume_eV": 3.21, "hydrostatic_bulk_modulus_GPa": 20.4}, "measured": ["The measured bulk modulus is 19.4 GPa, by x-ray diffraction under pressure, on a single crystal (quoted by Hsueh et al., Physical Review B, 2000).", "Crystals usually soften as they warm, so a modulus that is measured at room temperature tends to lie below the true one at 0 K.", "Measured: bulk modulus 19 GPa.", "Measured: bulk modulus 22 GPa (trigonal).", "Measured: bulk modulus 23.02 GPa (hexagonal).", "Measured: pressure slope of the gap -203.4 meV/GPa (direct, from exponential fit to pressure dependence, optical transmission).", "Measured: pressure slope of the gap -200 meV/GPa (direct, from exponential fit to pressure dependence, laser emission).", "Measured: pressure slope of the gap -190 meV/GPa."], "ground_state": {"method": "r²SCAN+rVV10", "program": "dft", "energy_above_hull_meV_per_atom": 0, "band_gap_eV": 0.31, "band_gap_with_spin_orbit_eV": 0.13, "magnetic_order": "none"}, "notes_on_the_results": {"notes": ["With 1% less and more volume (steps of 0.01 in ln V), and the shape and atoms relaxed, the pressure changes by +0.21 and −0.19 GPa, which is a bulk modulus of 20.4 GPa. Each 1% of volume changes a by 0.53% and c by −0.06%.", "The r²SCAN+rVV10 gap changes by −31 meV when squeezed and by +32 meV when stretched, so dE/d ln V is 3.12 eV and dE/dP is −152.9 meV per GPa.", "The least direct gap changes by −32 meV when squeezed and by +32 meV when stretched, so its dE/d ln V is 3.21 eV and its dE/dP is −157.2 meV per GPa.", "Spin–orbit coupling more than halves the gap in r²SCAN+rVV10, so these values, which leave it out, may be far off.", "The remaining notes are on the crystal's structure and ground state.", "Learned potentials relaxed some other structures of this formula and put them higher, and DFT didn't calculate them, so one may still be lower.", "In r²SCAN+rVV10, a gap as narrow as this crystal's is often half the real one, or less."]}, "run_times": {"this_property": ["r²SCAN+rVV10 relaxation in a fixed cell, 5 runs (3 atoms, 525 k-points): from 15 s (1 step) to 47 s (3 steps) on 4 vCPUs (AMD EPYC), summing to 2.5 min.", "r²SCAN+rVV10 single point with band energies, 3 runs (3 atoms, 288 k-points, bands at 50 k-points): 13 s each on 4 vCPUs (Intel Xeon), summing to 39 s.", "Together these used 13 vCPU-minutes."]}}